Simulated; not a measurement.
{"material": "GdSi on AlN(10-10)", "family": "contacts to nitride semiconductors", "design": {"semiconductor": "AlN", "face": "(10-10)", "contact": "GdSi"}, "name": "GdSi on AlN(10-10)", "semiconductor": "AlN", "semiconductor_face": "(10-10)", "contact": "GdSi", "contact_structure": "FeB type", "contact_space_group": "Pnma", "spin": "none, so any magnetic order is left out", "terminating_element": null, "segregated_element": null, "method": "Periodic cells of alternating semiconductor and contact, each with two interfaces and its own orientation of the contact, which takes the strain. The learned potential PET-MAD chose each cell's endings and arrangement. Our DFT code then relaxed all but the semiconductor's middle in r²SCAN (PAW, 480 eV). A barrier joins r²SCAN's Fermi level to the bulk's HSE06 band edges through the electrostatic potential in that middle, with spin–orbit coupling in the valence edge. It and the interface energy are means of the cell's two interfaces. The interface energy is against the bulk semiconductor and the strained contact, whose strain energy is the learned potential's, at the chemical potentials given, which are in the middle of any range that is left free, and against the pure element for any added atoms. That with no reservoir has each cell at the potentials that favour it least, of those that the two crystals allow. A relaxation has settled once its forces are under 0.12 eV/Å and the next step promises under 0.03 eV, or once they are under 0.35 eV/Å and two steps have gained under 0.03 eV.", "check_against_measurements": {"summary": "This method failed its comparison with measurements on such contacts. Against published electron barriers of 13 contacts on GaN and AlN, it was 1.16 eV off (root mean square), though studies of n-type and p-type layers differ by more than that among themselves. Within one study, the difference between two contacts was 1.00 eV off, which is worse than the 0.42 eV of predicting none. AlGaN₂, BN, most compounds and interface energies are unchecked. That comparison came before the search was made to favour stoichiometric faces, and a rerun of most of its cases was still worse than predicting none. The calculated gaps of GaN and AlN are 3.15 and 5.61 eV, against a measured 3.43 (Liu et al., MRS Proceedings) and 6.02 (Physical Review B 82, 075208, 2010). So these values are this method's, and aren't known to be a real contact's.", "properties": {}}, "known_limit": "Where our DFT code holds a lanthanide's 4f shell in the core, it uses pslibrary's PAW files with an added f projector. That projector was set by agreement with VASP, so a repeat in VASP isn't wholly independent.", "notes": ["with one cell, the barrier is that of the arrangement found, and another search could give a different one", "the 4f electrons of Gd are held in the core, as for a trivalent atom", "every interface is clean and at 0 K; the search lets the outer 3 to 4 Å of each crystal mix, which for a reactive metal can take up most or all of the contact, as that may be only 11 Å thick", "the search is short and can miss the lowest arrangement, and the barriers have no image lowering or band bending", "the k-mesh is shifted to leave out the zone's centre, so states at a band's very edge aren't sampled; a negative barrier means that the Fermi level lies in the band, and its size is rough", "VASP supplied the band edges' small steps from the k-mesh to the true extrema, and the spin–orbit shift", "the learned potential was given Y in place of Gd", "in choosing the cells, any more or less N than a stoichiometric face has was priced at whichever end of the semiconductor's range of chemical potentials favours it least"], "electron_barrier_eV": 2.49, "hole_barrier_eV": 3.12, "hse06_band_gap_eV": 5.61, "interface_energy_J_per_m2": 1.6, "interface_energy_with_no_reservoir_J_per_m2": 1.6, "values_are": "means over the cells", "cells_without_a_result": 0, "barrier_standard_error_eV": 0.27, "barrier_standard_error_is": "from the 0.27 eV by which such a contact's cells usually scatter", "chemical_potentials_against_the_elements_eV": {"Al": -1.63, "N": -1.63, "Gd": -0.91, "Si": -0.91}, "cells": [{"contact_face": "(010)", "contact_strains_percent": [6.5, -5.5], "area_angstrom2": 46.3, "formula": "Al54Gd14N54Si14", "electron_barrier_eV": 2.49, "hole_barrier_eV": 3.12, "interface_energy_J_per_m2": 1.6, "k_mesh": [6, 4, 1], "largest_force_eV_per_angstrom": 0.026, "relaxation_settled": true, "thickest_mixed_layer_angstrom": 0.0, "contact_atoms": 28, "contact_atoms_over_3.6_angstrom_from_the_semiconductors": 20, "structure_from_the_learned_potential": {"lattice_angstrom": [[3.106, 4.974, 0.0], [-6.212, 4.974, 0.0], [-1.505, -2.472, 38.446]], "species": ["Si", "Gd", "Gd", "Si", "Si", "Si", "Gd", "Gd", "N", "Al", "N", "Al", "Al", "N", "N", "Al", "N", "N", "Al", "Al", "N", "Al", "Al", "N", "Al", "N", "N", "N", "N", "Al", "Al", "Al", "Al", "N", "Al", "N", "Al", "N", "Al", "N", "Al", "N", "Al", "N", "Al", "N", "Al", "N", "Al", "N", "Al", "N", "Al", "N", "Al", "N", "Al", "N", "Al", "N", "Al", "N", "Al", "N", "Al", "N", "Al", "N", "Al", "N", "Al", "N", "Al", "N", "Al", "N", "Al", "N", "Al", "N", "Al", "N", "Al", "N", "Al", "N", "Al", "N", "Al", "N", "Al", "N", "Al", "Al", "Al", "N", "N", "N", "N", "N", "Al", "Al", "Al", "N", "Al", "Al", "N", "N", "Al", "N", "Al", "N", "Al", "N", "Al", "N", "Gd", "Gd", "Si", "Si", "Gd", "Si", "Gd", "Si", "Si", "Gd", "Si", "Gd", "Si", "Gd", "Gd", "Si", "Si", "Gd", "Si", "Gd"], "cartesian_positions_angstrom": [[0.432, 5.226, -15.45], [-1.911, 3.454, -15.419], [-5.851, 4.757, -15.346], [-3.371, 6.663, -15.367], [-3.542, 5.085, -13.644], [1.445, 5.889, -13.415], [1.11, 2.81, -13.237], [-1.277, 7.175, -13.097], [-3.116, 8.007, -11.315], [-3.123, 9.893, -11.243], [0.059, 3.106, -11.223], [-3.144, 4.898, -11.201], [0.089, 4.976, -11.158], [-3.194, 3.034, -11.17], [-1.55, 5.566, -10.412], [-1.553, 2.509, -10.39], [-4.689, 5.554, -10.339], [1.611, 5.58, -10.284], [-4.64, 7.452, -10.278], [-1.6, 7.479, -10.237], [-1.55, 3.084, -8.565], [-1.549, 4.966, -8.528], [-4.675, 4.978, -8.498], [1.565, 3.081, -8.515], [1.572, 4.985, -8.488], [-1.578, 8.056, -8.487], [-3.103, 5.563, -7.648], [-0.004, 5.573, -7.645], [0.004, 0.606, -7.61], [-0.008, 2.503, -7.624], [0.01, 7.474, -7.628], [-3.116, 7.46, -7.588], [-3.104, 4.981, -5.822], [-3.104, 3.085, -5.844], [0.001, 0.014, -5.81], [-3.108, 8.061, -5.824], [-0.002, 4.989, -5.824], [-0.002, 3.092, -5.842], [-1.553, 7.475, -4.931], [-1.553, 5.576, -4.931], [1.553, 2.501, -4.931], [-4.659, 5.576, -4.931], [-1.553, 2.501, -4.931], [1.553, 5.576, -4.931], [-1.553, 4.988, -3.138], [-1.553, 3.089, -3.138], [-4.659, 4.988, -3.138], [-1.553, 8.062, -3.138], [1.553, 4.988, -3.138], [1.553, 3.089, -3.138], [-3.106, 2.501, -2.242], [0.0, 5.576, -2.242], [-3.106, 7.475, -2.242], [-3.106, 5.576, -2.242], [0.0, 2.501, -2.242], [0.0, 0.602, -2.242], [0.0, 4.988, -0.448], [0.0, 3.089, -0.448], [-3.106, 4.988, -0.448], [-3.106, 3.089, -0.448], [0.0, 0.014, -0.448], [-3.106, 8.062, -0.448], [-1.553, 2.501, 0.448], [1.553, 5.576, 0.448], [-1.553, 7.475, 0.448], [-1.553, 5.576, 0.448], [1.553, 2.501, 0.448], [-4.659, 5.576, 0.448], [1.553, 4.988, 2.242], [1.553, 3.089, 2.242], [-1.553, 4.988, 2.242], [-1.553, 3.089, 2.242], [-4.659, 4.988, 2.242], [-1.553, 8.062, 2.242], [0.0, 2.501, 3.138], [0.0, 0.602, 3.138], [-3.106, 2.501, 3.138], [0.0, 5.576, 3.138], [-3.106, 7.475, 3.138], [-3.106, 5.576, 3.138], [0.0, 0.014, 4.931], [-3.106, 8.062, 4.931], [0.0, 4.988, 4.931], [0.0, 3.089, 4.931], [-3.106, 4.988, 4.931], [-3.106, 3.089, 4.931], [1.554, 2.501, 5.81], [-4.661, 5.575, 5.824], [-1.555, 2.504, 5.823], [1.551, 5.58, 5.84], [-1.551, 7.469, 5.823], [-1.551, 5.573, 5.844], [-4.665, 4.974, 7.588], [1.545, 4.991, 7.622], [-1.542, 4.989, 7.63], [1.561, 3.094, 7.609], [-1.555, 3.088, 7.644], [-1.548, 8.051, 7.649], [-3.13, 5.569, 8.494], [0.013, 0.598, 8.51], [0.021, 2.502, 8.485], [-3.12, 7.464, 8.5], [0.007, 7.457, 8.53], [0.005, 5.574, 8.565], [-3.152, 4.994, 10.248], [-3.087, 9.94, 10.267], [0.061, 3.097, 10.279], [-3.132, 8.042, 10.342], [0.004, 4.999, 10.39], [-3.096, 3.08, 10.412], [-1.457, 2.488, 11.156], [-1.636, 5.525, 11.176], [-1.583, 7.391, 11.206], [1.619, 5.594, 11.222], [-4.676, 7.409, 11.238], [-4.677, 5.523, 11.316], [-2.764, 4.686, 13.123], [2.731, 5.29, 13.206], [-0.062, 3.398, 13.406], [-1.93, 7.575, 13.656], [-4.25, 7.257, 15.349], [-4.877, 4.19, 15.371], [-0.3, 5.953, 15.423], [-1.068, 2.765, 15.453], [0.25, 3.667, 17.319], [-2.75, 4.347, 17.319], [-2.048, 7.465, 17.294], [-0.462, 0.45, 17.315], [-1.044, 2.788, 19.222], [-4.229, 7.15, 19.222], [-0.33, 6.028, 19.225], [-4.926, 4.018, 19.224], [0.247, 3.664, 21.128], [-2.751, 4.347, 21.13], [-2.052, 7.462, 21.152], [-0.465, 0.446, 21.134]]}, "structure_relaxed_in_r2scan": {"lattice_angstrom": [[3.106, 4.974, 0.0], [-6.212, 4.974, 0.0], [-1.518, -2.474, 38.519]], "species": ["Si", "Gd", "Gd", "Si", "Si", "Si", "Gd", "Gd", "N", "Al", "N", "Al", "Al", "N", "N", "Al", "N", "N", "Al", "Al", "N", "Al", "Al", "N", "Al", "N", "N", "N", "N", "Al", "Al", "Al", "Al", "N", "Al", "N", "Al", "N", "Al", "N", "Al", "N", "Al", "N", "Al", "N", "Al", "N", "Al", "N", "Al", "N", "Al", "N", "Al", "N", "Al", "N", "Al", "N", "Al", "N", "Al", "N", "Al", "N", "Al", "N", "Al", "N", "Al", "N", "Al", "N", "Al", "N", "Al", "N", "Al", "N", "Al", "N", "Al", "N", "Al", "N", "Al", "N", "Al", "N", "Al", "N", "Al", "Al", "Al", "N", "N", "N", "N", "N", "Al", "Al", "Al", "N", "Al", "Al", "N", "N", "Al", "N", "Al", "N", "Al", "N", "Al", "N", "Gd", "Gd", "Si", "Si", "Gd", "Si", "Gd", "Si", "Si", "Gd", "Si", "Gd", "Si", "Gd", "Gd", "Si", "Si", "Gd", "Si", "Gd"], "cartesian_positions_angstrom": [[0.448, 5.154, -15.411], [-1.949, 3.439, -15.424], [-5.857, 4.709, -15.384], [-3.362, 6.628, -15.384], [-3.56, 5.096, -13.629], [1.46, 5.919, -13.406], [1.05, 2.822, -13.28], [-1.276, 7.147, -13.1], [-3.108, 8.029, -11.278], [-3.125, 9.898, -11.243], [0.057, 3.12, -11.186], [-3.146, 4.901, -11.209], [0.095, 4.982, -11.172], [-3.182, 3.052, -11.124], [-1.55, 5.584, -10.409], [-1.549, 2.515, -10.39], [-4.688, 5.567, -10.328], [1.61, 5.589, -10.271], [-4.634, 7.462, -10.289], [-1.599, 7.496, -10.238], [-1.548, 3.092, -8.543], [-1.548, 4.976, -8.552], [-4.675, 4.988, -8.515], [1.566, 3.088, -8.5], [1.571, 4.99, -8.499], [-1.577, 8.065, -8.469], [-3.101, 5.568, -7.644], [-0.004, 5.578, -7.64], [0.005, 0.61, -7.604], [-0.006, 2.509, -7.629], [0.011, 7.48, -7.634], [-3.115, 7.466, -7.592], [-3.104, 4.983, -5.835], [-3.104, 3.086, -5.832], [0.001, 0.016, -5.82], [-3.108, 8.062, -5.812], [-0.003, 4.991, -5.835], [-0.001, 3.093, -5.83], [-1.553, 7.475, -4.931], [-1.553, 5.576, -4.931], [1.553, 2.501, -4.931], [-4.659, 5.576, -4.931], [-1.553, 2.501, -4.931], [1.553, 5.576, -4.931], [-1.553, 4.988, -3.138], [-1.553, 3.089, -3.138], [-4.659, 4.988, -3.138], [-1.553, 8.062, -3.138], [1.553, 4.988, -3.138], [1.553, 3.089, -3.138], [-3.106, 2.501, -2.242], [0.0, 5.576, -2.242], [-3.106, 7.475, -2.242], [-3.106, 5.576, -2.242], [0.0, 2.501, -2.242], [0.0, 0.602, -2.242], [0.0, 4.988, -0.448], [0.0, 3.089, -0.448], [-3.106, 4.988, -0.448], [-3.106, 3.089, -0.448], [0.0, 0.014, -0.448], [-3.106, 8.062, -0.448], [-1.553, 2.501, 0.448], [1.553, 5.576, 0.448], [-1.553, 7.475, 0.448], [-1.553, 5.576, 0.448], [1.553, 2.501, 0.448], [-4.659, 5.576, 0.448], [1.553, 4.988, 2.242], [1.553, 3.089, 2.242], [-1.553, 4.988, 2.242], [-1.553, 3.089, 2.242], [-4.659, 4.988, 2.242], [-1.553, 8.062, 2.242], [0.0, 2.501, 3.138], [0.0, 0.602, 3.138], [-3.106, 2.501, 3.138], [0.0, 5.576, 3.138], [-3.106, 7.475, 3.138], [-3.106, 5.576, 3.138], [0.0, 0.014, 4.931], [-3.106, 8.062, 4.931], [0.0, 4.988, 4.931], [0.0, 3.089, 4.931], [-3.106, 4.988, 4.931], [-3.106, 3.089, 4.931], [1.554, 2.502, 5.819], [-4.661, 5.575, 5.813], [-1.555, 2.504, 5.834], [1.552, 5.579, 5.83], [-1.551, 7.47, 5.835], [-1.551, 5.573, 5.833], [-4.667, 4.98, 7.593], [1.546, 4.996, 7.63], [-1.542, 4.994, 7.636], [1.559, 3.098, 7.603], [-1.557, 3.092, 7.639], [-1.548, 8.055, 7.645], [-3.13, 5.58, 8.473], [0.013, 0.602, 8.498], [0.019, 2.506, 8.498], [-3.122, 7.476, 8.517], [0.006, 7.465, 8.553], [0.006, 5.582, 8.543], [-3.153, 5.011, 10.243], [-3.082, 9.95, 10.286], [0.056, 3.105, 10.27], [-3.135, 8.055, 10.332], [0.004, 5.004, 10.39], [-3.102, 3.099, 10.41], [-1.457, 2.495, 11.17], [-1.628, 5.542, 11.127], [-1.59, 7.391, 11.212], [1.611, 5.608, 11.186], [-4.681, 7.415, 11.244], [-4.665, 5.544, 11.281], [-2.802, 4.662, 13.107], [2.638, 5.312, 13.27], [-0.065, 3.435, 13.403], [-1.976, 7.585, 13.634], [-4.274, 7.203, 15.385], [-4.886, 4.149, 15.386], [-0.362, 5.931, 15.423], [-1.074, 2.673, 15.411], [0.215, 3.644, 17.324], [-2.737, 4.298, 17.348], [-2.079, 7.448, 17.339], [-0.501, 0.418, 17.321], [-1.076, 2.721, 19.26], [-4.286, 7.117, 19.259], [-0.36, 5.988, 19.259], [-4.93, 4.008, 19.259], [0.218, 3.648, 21.194], [-2.735, 4.3, 21.169], [-2.078, 7.448, 21.178], [-0.498, 0.421, 21.198]]}}], "run_times": ["structure search with the learned potential PET-MAD (136 atoms): 752 s on 16 vCPUs (AMD EPYC).", "r²SCAN relaxation in our DFT code (136 atoms): 146 s on 16 vCPUs (AMD EPYC).", "r²SCAN single point in our DFT code (136 atoms): 245 s on 16 vCPUs (AMD EPYC)."]}